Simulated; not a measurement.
{"formula": "Ca2LaGa3", "space_group": "Cmmm", "property": "Bader charges", "method": {"name": "r²SCAN, with Bader's analysis of the density", "program": "our DFT code", "known_error": "In our tests on over 100 crystals, our DFT code's and VASP's mean charges of an element differed by 0.01 e in the median, and by about 0.3 e at most, in perchlorates, where our DFT code's match a calculation with all the electrons."}, "notes": ["Sites are numbered by element in the order of the structure's list, and are given only where an element's atoms differ by 0.05 e or more.", "A Bader charge is not an oxidation state: in a salt it's usually smaller, and in an alloy it also counts how the atoms share the space.", "Our own script averages the atoms' charges, and gives any maximum of the density on a bond between two like atoms of a non-metal or metalloid to those atoms.", "Electrons between the atoms, as in an electride, count as an atom's unless the density has a maximum there."], "values": {"mean_charges_e": {"Ca": 1.31, "La": 1.21, "Ga": -1.28}, "charges_of_unlike_sites_e": {"Ga1": -1.31, "Ga2": -1.26}, "mean_basin_volumes_Å3": {"Ca": 14.8, "La": 25.2, "Ga": 32.2}}, "structure": {"cell": {"a": 5.216, "b": 15.7, "c": 7.393}, "sites": [["Ca", "2a", 0, 0, 0], ["Ca", "2d", 0, 0, 0.5], ["Ca", "4i", 0, 0.3312, 0], ["La", "4j", 0, 0.3402, 0.5], ["Ga", "4l", 0, 0.5, 0.2317], ["Ga", "8n", 0, 0.1667, 0.24]], "relaxed_in": "r²SCAN", "starting_structure": "a calculated one from the Alexandria database"}, "ground_state": {"method": "r²SCAN", "program": "our DFT code", "energy_above_hull_meV_per_atom": 81, "magnetic_order": "none"}, "run_times": {"this_property": ["Our DFT code, r²SCAN single point with Bader charges (12 atoms, 320 k-points): 17 s on 16 vCPUs (AMD EPYC)."]}}